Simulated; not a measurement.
{"property": "capture of carriers at a defect's level", "host": "monoclinic HfO₂", "formula": "HfO2", "space_group": "P2_1/c", "defect": "F on a site of O next to an interstitial H", "symbol": "F_O–H_i", "level": "(+1/0)", "lies_on": "site 2 of O's 2 kinds (3 Hf at a mean 2.08 Å in the crystal)", "method": "Every value is calculated by DFT, and not measured, in our plane-wave PAW DFT code. Each is under its method's name: the screened hybrid HSE06; DD-r²SCAN, which is r²SCAN with a share of 1/ε∞ = 0.22 of unscreened exact exchange; the middle-range hybrid HISS; or plain r²SCAN, whose gap is too narrow. The cell has 144 sites, on r²SCAN's lattice, with one mean-value k-point and smooth cutoffs centred on 510 eV (HSE06 and HISS) and 570 eV (DD-r²SCAN and r²SCAN). Each charge's start came from a search of many sites, shapes and spins in r²SCAN and HSE06, on an earlier build. HSE06 relaxed those starts. To find two states that a downhill path joins, one charge's structure is then given the other charge and relaxed. Each method relaxed both states at those spins, and followed each along the line through the minima, with closed shells kept unpolarised. Lower electronic states were searched for at both minima's structures, and not at the other points. The points take a looser SCF tolerance than the default, which moved a test's energy by under 0.2 meV. Where the carrier leaves its orbital on the defect, the difference of the two curves is extended as a straight line. Levels have Kumagai and Oba's correction (Phys. Rev. B 89, 195205), and count from that method's own band edges. The ions beyond the cell are added, as a second vibration that a point charge displaces, to the relaxation energies, Huang–Rhys factors, light, barriers and cross-sections. Cross-sections follow Alkauskas, Yan and Van de Walle (Phys. Rev. B 90, 075202), on each method's anharmonic curves. All take HSE06's electron–phonon coupling with the bands within 26 meV of the edge, uncorrected for the cell's charge, and a point charge's Sommerfeld factor at HSE06's harmonic mean mass. That analysis is by our own code. There is no spin–orbit coupling, dispersion term, vibrational entropy or narrowing of the gap by vibrations.", "lab_check": {"result": "This kind missed most of the marks that were set before it was compared with measurements. Only its levels passed. The figures are HSE06's, mostly for Si, Ge and GaN, and no gate oxide or silicon nitride was checked.", "levels": "Passed in HSE06 and DD-r²SCAN, and missed in the other two. 55 of 57 were found, and missed by 0.13 eV on average (10% of the gap), and by up to 0.67. DD-r²SCAN's missed by 0.13, HISS's by 0.18 and r²SCAN's by 0.28. Differences within a host missed by 0.14 eV, which is 90% of their mean size, though those over 0.2 eV had the right sign in 93% of pairs. The only three in oxides (Ga₂O₃ and ZnO) were all about 0.4 eV too shallow (34 to 71% of their depth). HSE06's gaps of GaN and AlN are 8% too narrow, and the other hybrids' 5 to 16% too wide. Oxides' gaps may be further off.", "relaxation_energies": "Missed. 20 were too large by 0.17 eV on average (53% of the measured mean), as an offset and not a factor, and the other hybrids' were larger still. In GaN about 0.07 eV of that comes from how the measured ones are defined. Changes within a host were good to 28%, and those over 0.1 eV had the right sign in 96% of pairs. Ten phonon energies were 37% too low, largely as they leave out the ions beyond the cell.", "light": "Missed. All 16 energies were too low, by 0.45 eV on average (17%; DD-r²SCAN's missed by 12% and HISS's by 11%) and by up to 1.3 in ZnO, though changes over 0.2 eV within a host all had the right sign. Ten widths in GaN were within 11% on average, but their order was unreliable.", "cross_sections": "Missed badly. 30 of 44 got a value. The 16 that release under three times their relaxation energy were off by a median factor of 10, and by up to 10⁵. The other 14 were off by a median factor of about 6,000, and by up to 10¹⁰ or more, nearly all too low, as were all 7 at attractive centres.", "barriers": "Missed. The cross-sections' own had a value for only 11, which missed by 0.02 eV on average, or as much as their size. Of the 16 classical barriers on the curves, 8 were under 0.1 eV, and the rest were 0.12 to 2.3 eV. So a high barrier or a small cross-section here doesn't show that the real capture is slow."}, "known_error": "A random sample, of 69 levels of 25 defects, was repeated in HSE06 in a cell about twice as large, at one k-point. In gaps over 2 eV the levels moved by 0.3% of the gap on average, the relaxation energies by 1.5% of their mean and the barriers by 5% of theirs. In narrower gaps those were 1.3%, 7% and 27%, the last mostly in a few cases. Cross-sections typically moved under twofold, but at worst by over 10⁵ (in Ge). By the later, fuller set of those repeats, about one in nine distances between the minima, and one in seven Huang–Rhys factors, moved by 10% or more. Searching 26 crossings in all coordinates changed their barriers by about 20% of their mean, and lowered 5 by over 0.1 eV. In a small cell, VASP's HSE06 repeated 172 sums of the two relaxation energies to 0.3% of their mean in the wider gaps, and to 0.5% in the narrower. In one more it ended in another electronic state, and was 55% higher. A barrier that rests on an extended curve is rough. Searching 61 defects again, with three times the random moves, found a lower state at 7 of their 183 stable charges (4%).", "definitions": "Q is the mass-weighted distance along the straight line from the higher charge's minimum (x = 0) to the lower's (x = 1). A charge's relaxation energy is its energy at the other's structure above its own minimum. Its phonon energy is from the cell's curvature along Q about that minimum, and its Huang–Rhys factor counts the phonons in its relaxation. A barrier on the curves is the least classical energy at which the two states meet, with the carrier at its band's edge. Tunnelling or a crossing off the line can make a real activation energy far lower, and a repulsive centre's field adds to it. Marcus's is (released − λ)²/4λ, for the mean relaxation energy λ, where the two are within twofold. A capture is inverted if it releases more than the final charge's relaxation energy. Light's energies are vertical ones, between the level and that band's edge. They're given where they lie in the gap and both charges keep the carrier on the defect, and don't show that it glows. A width is at half height, for a Gaussian. It takes one vibration along the line for all those in the cell, and so is narrower than they would give wherever soft and stiff ones both take part. A cross-section is for direct capture by many phonons alone, into one final structure, and is the coefficient over √(3kT/m), with the density-of-states mass. It leaves out capture through excited or hydrogen-like states, other vibrations, Auger capture and light, so a real one can be far larger. The carrier is taken to be in its band, though many oxides trap holes by themselves. A host's atom between the sites, with an empty site beside it, has sometimes just swung aside by about 1 Å, with its bonds whole. A small v is a vacancy.", "notes_with_values_in_HSE06_unless_they_name_another_method": ["In this host HSE06 traps a hole with no defect, about 0.11 eV from its band's edge. So a defect binds one only by as much as its level is deeper than that.", "Some of these results are doubtful; see the notes after them."], "band_gap_eV": {"HSE06": 5.72, "DD-r²SCAN": 6.58, "HISS": 6.58, "r²SCAN": 4.59}, "level_above_valence_band_eV": {"HSE06": 5.43, "DD-r²SCAN": 5.99, "HISS": 6.21, "r²SCAN": 4.56}, "distance_between_the_minima_u½Å": {"HSE06": 2.17, "DD-r²SCAN": 2.26, "HISS": 2.36, "r²SCAN": 1.75}, "longest_move_of_an_atom_Å": {"HSE06": 0.12, "DD-r²SCAN": 0.12, "HISS": 0.12, "r²SCAN": 0.11}, "part_of_each_relaxation_energy_from_ions_beyond_the_cell_eV": 0.28, "states": [{"charge": 1, "net_spin_μB": 1, "structure_in_HSE06": "One H lies between the sites, with 1 O at 0.98 Å. One F lies on a 3-fold site of O, with 3 Hf at 2.15 to 2.26 Å and 5 O at 2.47 to 2.77 Å. Those two atoms are 3.08 Å apart.", "relaxation_energy_eV": {"HSE06": 0.78, "DD-r²SCAN": 0.84, "HISS": 0.9, "r²SCAN": 0.52}, "phonon_energy_meV": {"HSE06": 28, "DD-r²SCAN": 29, "HISS": 29}, "Huang_Rhys_factor": {"HSE06": 21.0, "DD-r²SCAN": 23.0, "HISS": 25.0}}, {"charge": 0, "net_spin_μB": 0, "structure_in_HSE06": "One H lies between the sites, with 1 O at 0.98 Å. One F lies on a 3-fold site of O, with 3 Hf at 2.15 to 2.25 Å and 5 O at 2.47 to 2.76 Å. Those two atoms are 3.08 Å apart.", "relaxation_energy_eV": {"HSE06": 0.55, "DD-r²SCAN": 0.62, "HISS": 0.65}, "phonon_energy_meV": {"HSE06": 27, "DD-r²SCAN": 28, "HISS": 28}, "Huang_Rhys_factor": {"HSE06": 13.0, "DD-r²SCAN": 16.0, "HISS": 17.0}}], "electron_capture": {"reaction": "F_O–H_i(+1) + e⁻ → F_O–H_i(0)", "centre": "attractive", "energy_released_eV": {"HSE06": 0.29, "DD-r²SCAN": 0.59, "HISS": 0.36, "r²SCAN": 0.02}, "barrier_on_the_curves_eV": {"HSE06": 0.04, "DD-r²SCAN": 0.0, "HISS": 0.05}, "Marcus's_barrier_eV": {"HSE06": 0.05, "DD-r²SCAN": 0.01, "HISS": 0.05}, "absorbed_light_that_frees_the_carrier_eV": {"HSE06": 1.07, "DD-r²SCAN": 1.43, "HISS": 1.26, "r²SCAN": 0.54}, "doubts_on_the_cross_section": "A value over 2.7e-14 cm² passes what s-wave scattering allows at 300 K, so it only shows that the capture is very fast.", "direct_multiphonon_cross_section_at_300_K_cm²": {"HSE06": 3.5e-13, "DD-r²SCAN": 1.3e-12, "HISS": 2.9e-13}, "its_range_among_the_hybrids_in_decades": 0.7, "in_HSE06": {"coupling_eV_per_u½Å": 0.078, "coupling_taken_at": "F_O–H_i(0)", "Sommerfeld_factor_at_300_K": 10.0, "coefficient_at_300_K_cm³_per_s": 3.2e-06, "cross_section_cm²": {"150 K": 6.6e-13, "450 K": 2.5e-13}, "its_activation_energy_near_300_K_eV": -0.02}}, "hole_capture": {"reaction": "F_O–H_i(0) + h⁺ → F_O–H_i(+1)", "centre": "neutral", "energy_released_eV": {"HSE06": 5.43, "DD-r²SCAN": 5.99, "HISS": 6.21, "r²SCAN": 4.56}, "barrier_on_the_curves_eV": {"HSE06": "over 2.5", "DD-r²SCAN": "over 2.5", "HISS": "over 2.5"}, "Marcus's_barrier_eV": {"HSE06": "over 2.5", "DD-r²SCAN": "over 2.5", "HISS": "over 2.5"}, "emitted_light_eV": {"HSE06": 4.65, "DD-r²SCAN": 5.15, "HISS": 5.32, "r²SCAN": 4.05}, "its_width_at_0_K_eV": {"HSE06": 0.48, "DD-r²SCAN": 0.49, "HISS": 0.5}, "doubts_on_the_cross_section": "In HSE06 the capture releases over three times its relaxation energy, where one vibration gives far too little, and other routes usually take over.", "direct_multiphonon_cross_section_at_300_K_cm²": {"HSE06": "under 1e-24", "DD-r²SCAN": "under 1e-24", "HISS": "under 1e-24"}, "in_HSE06": {"coupling_eV_per_u½Å": 0.008, "coupling_taken_at": "F_O–H_i(0)", "Sommerfeld_factor_at_300_K": 1.0}}, "agreement_between_methods": {"the_level_lies": {"in the gap's upper half": "HSE06, DD-r²SCAN, HISS and r²SCAN"}, "the_lower_barrier_on_the_curves_is": {"the electron's": "HSE06, DD-r²SCAN and HISS"}, "the_electron's_capture_is": {"not inverted": "HSE06, DD-r²SCAN and HISS"}, "the_hole's_capture_is": {"inverted": "HSE06, DD-r²SCAN and HISS"}, "range_of_λ_among_the_hybrids_as_percent_of_its_mean": 15}, "atoms_in_HSE06": {"orbital_that_takes_the_carrier": "By Löwdin's projections at x = 0.5 and one k-point, which can make like atoms differ, it has 29% on Hf4 (mostly d), 19% on Hf7 (mostly d) and 14% on Hf6 (mostly d), and 15% on the half of the atoms that is furthest from the defect.", "bonds_and_near_distances_that_change_most_Å_from_+1_to_0": ["Hf4–O8 2.204 → 2.286", "Hf8–O9 2.117 → 2.052", "Hf6–O12 2.150 → 2.214", "Hf7–O11 2.165 → 2.211", "Hf6–O10 2.238 → 2.283", "Hf7–O13 2.076 → 2.121"], "columns": "atom | place at x = 0, in Å from the defect's middle | move to x = 1, in Å | moments at x = 0 and 1, in μB | Bader charges likewise", "nearest_atoms": ["H1 | -0.21 -0.42 -1.47 | 0.04 0.00 0.03 | 0.00 0.00 | 0.60 0.61", "F1 | 0.21 0.42 1.47 | -0.01 0.01 0.03 | 0.00 0.00 | -0.81 -0.81", "O1 | 0.11 -1.18 -2.00 | -0.01 -0.01 -0.01 | 0.01 0.00 | -1.34 -1.35", "O2 | 0.62 1.14 -1.03 | -0.07 -0.07 0.05 | 0.03 0.00 | -1.38 -1.39", "Hf1 | -1.58 -0.76 1.20 | 0.00 0.00 0.00 | 0.00 0.00 | 2.77 2.77", "Hf2 | 1.52 2.00 0.69 | 0.01 -0.01 -0.03 | 0.01 0.00 | 2.79 2.78", "Hf3 | 1.04 -0.30 3.44 | 0.00 0.00 0.00 | 0.00 0.00 | 2.78 2.78", "Hf4 | 2.07 -0.12 -1.91 | 0.01 0.06 -0.04 | 0.33 0.00 | 2.50 2.25", "O3 | -1.64 0.86 -2.82 | -0.01 0.00 0.00 | 0.00 0.00 | -1.41 -1.42", "O4 | 2.47 0.87 2.36 | 0.00 0.00 0.00 | 0.00 0.00 | -1.41 -1.41", "O5 | -0.70 -1.32 3.05 | 0.00 0.00 0.00 | 0.00 0.00 | -1.36 -1.37", "O6 | -2.10 0.74 -0.21 | -0.02 0.00 0.01 | 0.00 0.00 | -1.41 -1.41", "O7 | -0.29 -2.15 0.47 | 0.00 0.00 0.00 | 0.00 0.00 | -1.36 -1.36", "Hf5 | -0.58 -0.64 -4.08 | 0.00 -0.01 0.01 | 0.01 0.00 | 2.77 2.76", "O8 | 2.56 -1.69 -0.44 | 0.01 -0.01 0.01 | 0.01 0.00 | -1.41 -1.41", "O9 | 3.67 0.85 -2.94 | 0.11 -0.02 -0.03 | 0.06 0.00 | -1.44 -1.43", "Hf6 | 2.34 1.92 -4.46 | 0.01 0.00 0.08 | 0.09 0.00 | 2.73 2.59", "Hf7 | 4.09 2.33 -1.46 | -0.06 -0.02 -0.03 | 0.19 0.00 | 2.65 2.51", "O10 | 3.42 3.46 -5.68 | 0.01 0.01 0.01 | 0.00 0.00 | -1.41 -1.41", "O11 | 4.84 3.00 0.46 | -0.01 0.00 0.00 | 0.00 0.00 | -1.36 -1.36", "Hf8 | 4.56 -0.70 -4.07 | 0.00 -0.01 -0.01 | 0.04 0.00 | 2.76 2.73", "O12 | 1.57 1.25 -6.35 | -0.01 -0.01 0.02 | 0.00 0.00 | -1.36 -1.36", "O13 | 5.83 1.25 -1.15 | -0.01 -0.01 0.00 | 0.00 0.00 | -1.36 -1.36"]}, "curves_in_HSE06": {"columns": "x | Q in u½Å | the cell's energy in eV above its own minimum, of F_O–H_i(+1) | of F_O–H_i(0). Brackets mark a point that the curve leaves out, as one charge's electrons are changing their state there or before it, and a dash one that wasn't obtained.", "points": ["-2.87 | -6.23 | (2.531) | –", "-1.38 | -2.99 | (0.381) | (0.615)", "-0.55 | -1.19 | 0.109 | (0.406)", "0.00 | 0.00 | 0.000 | 0.262", "0.25 | 0.54 | 0.028 | 0.171", "0.50 | 1.09 | 0.118 | 0.086", "0.75 | 1.63 | 0.274 | 0.023", "1.00 | 2.17 | 0.500 | 0.000", "1.62 | 3.52 | 1.385 | 0.177", "2.12 | 4.62 | 2.452 | 0.622", "2.65 | 5.76 | 3.912 | 1.413", "3.19 | 6.93 | 5.797 | 2.610"]}, "repeats": {"HSE06_in_96_sites_at_one_k_point": {"level_above_valence_band_eV": 5.41, "distance_u½Å": 2.17, "relaxation_energies_eV": [0.79, 0.58], "barriers_eV": {"electron": 0.04, "hole": "over 2.5"}}}, "host_crystal": {"primitive_cell_Å": ["5.1136 0.0000 -0.0068", "0.0000 5.1816 0.0000", "-0.8647 0.0000 5.2237"], "supercell_matrix": [[-1, 2, -1], [1, 2, 1], [2, -1, -1]], "nearest_image_Å": 12.4, "means_over_directions_in_r²SCAN": {"optical_permittivity": 4.55, "static_permittivity": 17.6, "mean_longitudinal_optical_phonon_meV": 83}, "masses_of_one_band_and_valley_in_HSE06": {"electron": {"density_of_states": 1.6, "harmonic_mean": 1.3}, "hole": {"density_of_states": 3.1, "harmonic_mean": 2.7}}}, "notes_on_the_results": {"notes_with_values_in_HSE06_unless_they_name_another_method": ["F_O–H_i(+1) is never the lowest charge (a negative U), by at least 1.54 eV: +2 and 0 are equal at 3.78 eV from the valence band's edge.", "This F_O–H_i(0) lies 3.19 eV above the lowest that was found at that charge, and so is metastable. The level between the two charges' lowest states is at 2.24 eV from the valence band's edge.", "At the other charge's structure F_O–H_i(0) has a lower electronic state than the one whose values are given: by 0.05 eV in HSE06 (net spin 0 μB), 0.08 eV in DD-r²SCAN (net spin 0 μB) and 0.07 eV in HISS (net spin 0 μB).", "In r²SCAN the two states didn't keep one localised orbital and their own minima along the line, so there are no curves."]}, "run_times": ["HSE06 relaxation and search for lower electronic states in our DFT code, 4 runs (145 atoms): 31 to 42 s each on one H200.", "HSE06 in our DFT code: both charges' relaxations, the points of both curves, and the searches for lower electronic states, 2 runs (97 to 145 atoms): 158 to 227 s each on one H200.", "HSE06 relaxation of the perfect supercell, and band edges in the primitive cell, in our DFT code, 2 runs (96 to 144 atoms): 12 to 19 s each on one H200.", "HSE06 electron–phonon couplings with the band edges in our DFT code (145 atoms): 69 s on one H200.", "DD-r²SCAN in our DFT code: both charges' relaxations, the points of both curves, and the searches for lower electronic states (145 atoms): 333 s on one H200.", "DD-r²SCAN relaxation of the perfect supercell, and band edges in the primitive cell, in our DFT code (144 atoms): 26 s on one H200.", "HISS in our DFT code: both charges' relaxations, the points of both curves, and the searches for lower electronic states (145 atoms): 353 s on one H200.", "HISS relaxation of the perfect supercell, and band edges in the primitive cell, in our DFT code (144 atoms): 49 s on one H200.", "r²SCAN in our DFT code: both charges' relaxations, the points of both curves, and the searches for lower electronic states (145 atoms): 804 s on 32 vCPUs (AMD EPYC).", "r²SCAN relaxation of the perfect supercell, and band edges in the primitive cell, in our DFT code (144 atoms): 21 s on 32 vCPUs (AMD EPYC)."]}